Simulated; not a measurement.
{"material": "amorphous Si₇₆H₂₄ at 2.240 g/cm³", "nominal_atomic_percent": {"H": 24.0, "Si": 76.0}, "how_its_cells_were_made": "Learned potentials (NEPs) cooled 6 melts of about 118 atoms (starting temperature 1800 to 2100 K) at 4.1 to 70 K/ps, at the stated density. Of several coolings of each, the amorphous one of lowest energy was annealed by the learned potential PET-MAD. The amorphous ones were 6 from NEP89. VASP, in r²SCAN+rVV10 without spin, then relaxed each glass's atoms at 0 K. Springs hindered gas molecules from forming while it was hot. The density is an input. So fast a quench leaves far more dangling bonds than a real film has, and the composition may really crystallise or unmix.", "cells": 6, "density": {"method": "It's an input.", "g_per_cm3": 2.24}, "pressure": {"method": "The static pressure at that density, in r²SCAN+rVV10 by our DFT code.", "known_error": "It was within 1.5 GPa of VASP's in 19 films. It depends on the quench, and isn't a prediction of a deposited film's stress.", "gpa": 4.8}, "thermal_conductivity": {"method": "Calculated by the harmonic theory of Allen and Feldman, in r²SCAN+rVV10 without spin, by our plane-wave PAW DFT code. That relaxed each cell's atoms again at its volume, to 0.003 eV/Å, and found its force constants by perturbation theory, at 500 eV and the k-point (¼, ¼, ¼). They were interpolated to 4×4×4 wavevectors. The long-ranged forces of the Born charges are left out in every cell, where the filled and empty levels at that k-point, which may be a defect's, lie within 0.5 eV, and the levels there are smeared by 0.05 eV. A mode's diffusivity sums its couplings to the others by the heat flux, and we gave that sum's delta function a Gaussian's standard deviation of 1.1 to 1.2 meV, which is four spacings of the lower half of the modes. The modes have Bose–Einstein statistics, and the structure is frozen at every temperature. Anharmonicity, the long free paths of sound waves, any electrons' heat and a film's interfaces are left out.", "known_error": "It failed its check, and can read far too low. For 17 films of silicon nitride, silicon and carbon at room temperature, it gave a median 0.7 of the measured value, and 0.4 to 1.0 for eight in ten. It told them apart no better than one constant does. Hydrogenated silicon came out at a third of the measured value, and a bulk diamond-like carbon at under a tenth. Three carbon films read 0.8 to 1.5 at room temperature, and 0.4 to 0.9 at 100 K.", "numerical_tests": "In tests on ten networks' cells, more k-points moved the value at 300 K by 1% or less, and the Born charges' forces by up to 3%. Twice the atoms raised silicon's by 11%. VASP's force constants, with our own sum, agreed within about 1% in one cell.", "cautions": ["Some of these results are doubtful; see the notes after them."], "at_300_k_w_per_m_k": 0.586, "its_standard_error_over_the_cells": 0.007, "by_cell_at_300_k_w_per_m_k": {"1": 0.573, "2": 0.576, "3": 0.582, "4": 0.584, "5": 0.622, "6": 0.577}, "thermal_diffusivity_at_300_k_mm2_per_s": 0.327, "by_temperature_w_per_m_k": {"100 K": 0.358, "150 K": 0.459, "200 K": 0.521, "250 K": 0.56, "300 K": 0.586, "400 K": 0.615, "500 K": 0.63, "600 K": 0.639}, "notes_on_the_results": {"cautions": ["In cells 2 and 4, halving or doubling the Gaussian changes the value at 100 K by 10 to 11%."]}}, "minimum_thermal_conductivity": {"method": "Cahill and Pohl's formula, for comparison, with the speeds of sound from Voigt's averages of VASP's r²SCAN+rVV10 elastic constants. For those a learned potential proposed how the ions follow a strain.", "known_error": "For 17 films, the value at 300 K was a median 0.75 of the measured one, and 0.55 to 1.5 for eight in ten. It told them apart no better than one constant does.", "longitudinal_and_transverse_speeds_km_per_s": [7.15, 3.98], "at_300_k_w_per_m_k": 1.1, "at_high_temperature_w_per_m_k": 1.3}, "thermodynamics": {"method": "Our harmonic sums over the same r²SCAN+rVV10 modes of our DFT code, at constant volume.", "known_error": "They weren't checked against measurements. They leave out anharmonicity, expansion, the glass transition and the configurational entropy.", "heat_capacity_j_per_g_k": {"100 K": 0.308, "150 K": 0.478, "200 K": 0.618, "250 K": 0.723, "300 K": 0.799, "400 K": 0.897, "500 K": 0.955, "600 K": 0.995}, "vibrational_entropy_at_300_k_j_per_k_and_mole_of_atoms": 17.1, "zero_point_energy_mev_per_atom": 95.7}, "vibrations": {"method": "Our sums over the same harmonic r²SCAN+rVV10 modes and Allen–Feldman diffusivities of our DFT code, with the cells pooled. A participation ratio is 1 where all atoms share a mode's energy equally.", "known_error": "They weren't checked against measurements. In four cells of various glasses, VASP's wavenumbers agreed within about 5 cm⁻¹ (root mean square). So small a cell describes the lowest band poorly, and overstates a localised mode's participation ratio.", "columns": ["per cent of the modes", "their mean diffusivity in mm²/s", "per cent of the conductivity at 300 K", "their mean participation ratio at Γ"], "by_wavenumber_per_cm": {"0 to 100": [5.1, 1.0, 22.4, 0.4], "100 to 200": [22.2, 0.461, 43.4, 0.44], "200 to 300": [8.2, 0.367, 11.8, 0.32], "300 to 400": [11.2, 0.282, 11.0, 0.37], "400 to 500": [19.8, 0.134, 8.1, 0.32], "500 to 600": [14.3, 0.068, 2.6, 0.19], "600 to 700": [7.1, 0.046, 0.7, 0.07], "700 to 800": [2.8, 0.017, 0.1, 0.04], "800 to 900": [0.8, 0.001, 0.0, 0.02], "900 to 1000": [0.5, 0.002, 0.0, 0.02], "2000 to 2100": [0.8, 0.002, 0.0, 0.01], "2100 to 2200": [5.7, 0.003, 0.0, 0.02], "2200 to 2300": [1.3, 0.002, 0.0, 0.01]}}, "run_times": ["r²SCAN+rVV10 relaxation, perturbation theory and Allen–Feldman sums in our DFT code, 6 runs (117 to 123 atoms): 1,406 to 1,710 s each on 16 vCPUs (AMD EPYC)."]}